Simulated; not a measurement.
{"material": "amorphous SiO₂/largely crystalline HfO₂ with an oxide layer of 50% Ba and 50% Mg", "family": "dipole layers between amorphous silica and largely crystalline hafnia", "design": {"dopant": "Ba", "codopant": "Mg", "share": 50}, "added_cations_1e14_per_cm2": {"Ba": 3.63, "Mg": 3.63}, "method": "Learned potentials made this structure. NEP89 quenched the two films, and PET-MAD relaxed them, and then, with every mass set to 25 u, melted the middle of the stack at 5000 K, held it at 3200 K for 4.5 ps, cooled it to 1400 K in 9 ps and then to 100 K, and relaxed it. r²SCAN at 500 eV (PAW, Γ point, dipole correction) then relaxed it for up to 12 steps, towards 0.12 eV/Å. Atoms tagged 0 stayed where the potentials put them, and those tagged 2 moved as one body. The undoped stacks' and crystalline oxides' values were calculated beforehand in the DFT code, with the same PAW files. A threshold shift is the vacuum step of a blank, which is the same stack with a layer of HfO₂, less this stack's.", "check_against_measurements": "This method missed its check: for six elements, differences between mean shifts were 0.32 V off, where 0.25 was allowed and predicting no change gives 0.44. That supports a large change's direction, and not its size. The other quantities are unchecked. No measured shift was compared for Ba.", "limits": "There is no silicon channel, gate metal or fixed charge, and the layer was put at the interface by hand. The potentials have no explicit long-range electrostatics. PET-MAD's energies favour large dipoles more than r²SCAN's do, so it probably exaggerates differences between layers. The slab's free faces can set its gap. The melt's height is fixed by an assumed volume for each oxide, which the added thickness mostly repeats.", "note": "This is one small glass. Its step scatters from glass to glass by 0.6 to 1.2 V, depending on the layer, so only the mean of many is a prediction. A state's shares are as the DFT code divides it among the atoms, and another division would give other shares.", "zero_of_the_shifts": "The blank only adds HfO₂ to HfO₂, which should shift nothing, yet its vacuum step lies 0.26 ± 0.05 V from that of the stack with no layer, for an unknown cause. So the zero of these shifts is unsure by about that much, and those from the blank were mostly more negative than the measured ones.", "threshold_shift_of_all_cells_V": {"mean": -0.983, "standard_error": 0.074, "cells": 128, "mean_from_the_stack_with_no_layer": -0.718}, "r2SCAN": {"vacuum_step_hafnia_less_silica_eV": -0.104, "slab_gap_eV": 4.095, "highest_filled_state_shares": {"O": 0.95, "Si": 0.0, "Hf": 0.05, "Mg": 0.0, "Ba": 0.0}, "lowest_empty_state_shares": {"O": 0.64, "Si": 0.16, "Hf": 0.03, "Mg": 0.05, "Ba": 0.12}, "threshold_shift_V": -1.736, "largest_force_left_eV_per_angstrom": 0.115, "dopants": {"Ba": {"effective_coordination_number": 5.36, "oxygen_bond_angstrom": 2.722, "share_of_its_oxygens_on_Si": 0.5, "share_of_its_oxygens_on_Hf": 0.55}, "Mg": {"effective_coordination_number": 4.29, "oxygen_bond_angstrom": 1.996, "share_of_its_oxygens_on_Si": 0.65, "share_of_its_oxygens_on_Hf": 0.53}}, "Si_O_Si_bridges": 42, "oxygens_on_one_Si": 12, "O_O_bonds": 0}, "structure_from_the_learned_potentials": {"cell_angstrom": [10.5, 10.5, 29.0], "elements": "O Si O Si O O Si Si O Si O Si O O O O Si O O O O Si Si O O O Si O O O O O Si O O O O Si O O O O Si O O Si Si Si O O O Si O O Si O O O O O O Si Si O O O O O Si Si Si Si O Hf O O Hf O O O Hf Hf O O O Hf O Hf O Hf O O Hf O O O O Hf O O O O O Hf Hf O O Hf Hf O O Hf Hf O Hf O O Hf O O O O O O O O Hf O Hf O Hf O O O O O O Hf O O O Hf Hf Hf O O O O O Mg Ba Ba Ba Mg Mg O Ba O O Mg", "tags": "0011100001111100010101111001100101010111011010111111001101100000000000111122222221121211112122221211111121212222222221211112222111221212111121111111111111111111", "positions_angstrom": [[10.264, 2.8, 5.578], [2.263, 7.018, 7.123], [9.223, 5.511, 12.977], [5.162, 5.411, 11.153], [3.922, 6.427, 10.915], [3.798, 2.827, 8.368], [10.419, 5.594, 7.618], [8.931, 3.667, 6.087], [3.517, 6.931, 6.12], [6.438, 10.293, 12.302], [4.622, 3.902, 10.763], [3.364, 3.391, 9.825], [10.302, 7.969, 12.866], [4.886, 0.394, 12.19], [2.628, 7.058, 8.703], [5.298, 7.05, 7.944], [6.586, 6.3, 8.536], [8.227, 4.262, 15.827], [7.691, 7.498, 8.601], [0.158, 8.749, 10.418], [1.378, 5.684, 6.94], [9.581, 4.664, 16.657], [3.377, 10.195, 12.355], [9.259, 2.481, 10.12], [2.681, 9.763, 10.882], [4.754, 1.205, 6.426], [3.985, 2.627, 6.763], [7.109, 1.303, 9.742], [10.067, 6.12, 17.195], [5.816, 10.239, 8.397], [1.142, 0.468, 6.209], [6.631, 9.643, 13.741], [9.658, 3.0, 8.648], [2.467, 0.968, 12.923], [2.437, 2.69, 6.215], [0.731, 2.864, 12.807], [10.167, 6.987, 8.395], [0.021, 7.45, 11.372], [2.434, 4.685, 9.607], [6.637, 9.467, 10.893], [7.506, 3.908, 5.301], [0.589, 0.741, 11.074], [7.047, 10.199, 9.469], [3.308, 9.922, 7.519], [8.66, 7.424, 14.833], [5.055, 7.336, 6.356], [1.206, 10.01, 10.218], [9.084, 7.958, 9.247], [6.387, 5.78, 10.073], [7.399, 3.498, 11.562], [8.57, 9.573, 9.164], [9.72, 6.784, 13.884], [1.452, 8.335, 6.615], [1.031, 9.946, 8.615], [2.553, 6.219, 10.073], [2.524, 2.36, 10.722], [5.306, 8.948, 6.133], [9.063, 7.033, 10.701], [5.915, 5.52, 12.557], [5.923, 6.235, 5.491], [10.247, 4.506, 8.801], [1.723, 9.815, 7.193], [6.281, 4.722, 6.062], [6.855, 5.044, 7.551], [4.933, 3.802, 6.134], [8.547, 2.899, 7.47], [9.44, 5.187, 6.397], [0.447, 2.175, 8.063], [0.943, 2.064, 6.494], [4.836, 10.209, 7.091], [1.508, 1.838, 11.896], [7.862, 2.125, 10.925], [3.766, 3.271, 16.114], [0.886, 8.932, 18.38], [0.635, 6.238, 23.636], [0.63, 8.68, 23.697], [9.385, 2.292, 23.274], [2.381, 6.287, 21.677], [4.131, 6.237, 23.634], [2.382, 1.04, 21.693], [2.381, 7.533, 23.266], [4.218, 4.06, 17.822], [5.914, 2.954, 18.066], [9.382, 9.012, 21.884], [5.605, 8.146, 18.967], [5.884, 2.292, 23.275], [2.33, 0.037, 18.004], [5.846, 1.494, 19.548], [3.318, 6.661, 15.462], [2.224, 6.181, 19.603], [5.879, 6.291, 21.676], [3.809, 2.522, 19.244], [0.634, 4.875, 22.159], [2.382, 3.758, 21.878], [7.633, 8.68, 23.699], [0.633, 3.437, 23.694], [7.625, 10.26, 20.054], [9.382, 7.536, 23.267], [7.791, 2.1, 19.284], [4.138, 0.012, 20.037], [7.956, 7.172, 18.91], [4.151, 5.313, 19.939], [5.564, 5.573, 17.647], [9.417, 5.769, 19.356], [4.132, 10.126, 22.175], [1.308, 8.285, 16.432], [9.385, 6.288, 21.68], [1.604, 6.252, 16.206], [7.634, 10.128, 22.177], [5.884, 3.762, 21.88], [7.634, 0.995, 23.652], [2.383, 2.29, 23.275], [0.632, 10.127, 22.176], [9.386, 3.758, 21.876], [7.636, 4.874, 22.156], [0.636, 0.993, 23.652], [4.13, 8.678, 23.695], [9.487, 1.01, 19.241], [4.134, 0.992, 23.651], [7.193, 9.072, 16.493], [2.803, 7.985, 18.84], [2.393, 5.217, 17.826], [0.656, 2.154, 19.069], [5.884, 9.016, 21.888], [7.636, 3.437, 23.69], [5.883, 1.044, 21.693], [5.882, 7.534, 23.266], [3.331, 9.027, 13.392], [7.471, 9.042, 18.44], [0.707, 10.247, 20.05], [4.132, 4.874, 22.158], [2.381, 9.013, 21.884], [7.594, 5.022, 20.084], [9.383, 1.039, 21.694], [0.417, 7.307, 19.39], [7.631, 6.24, 23.63], [6.851, 1.659, 15.615], [2.283, 1.271, 19.654], [0.671, 4.937, 20.083], [4.287, 9.463, 16.268], [4.132, 3.435, 23.691], [7.702, 2.672, 17.152], [4.15, 9.4, 18.273], [6.066, 6.226, 19.456], [9.492, 9.608, 18.181], [0.359, 4.055, 15.825], [9.148, 4.078, 18.122], [9.251, 1.421, 17.199], [1.292, 6.519, 11.069], [5.935, 10.461, 15.938], [6.094, 7.001, 15.255], [8.963, 9.978, 15.03], [1.749, 1.918, 16.053], [0.06, 4.289, 13.816], [2.989, 8.548, 15.177], [5.865, 0.181, 18.058], [5.791, 2.948, 13.701], [7.57, 1.057, 12.212], [0.618, 6.144, 14.43], [7.831, 5.401, 11.632]]}, "structure_after_r2SCAN": {"cell_angstrom": [10.5, 10.5, 29.0], "elements": "O Si O Si O O Si Si O Si O Si O O O O Si O O O O Si Si O O O Si O O O O O Si O O O O Si O O O O Si O O Si Si Si O O O Si O O Si O O O O O O Si Si O O O O O Si Si Si Si O Hf O O Hf O O O Hf Hf O O O Hf O Hf O Hf O O Hf O O O O Hf O O O O O Hf Hf O O Hf Hf O O Hf Hf O Hf O O Hf O O O O O O O O Hf O Hf O Hf O O O O O O Hf O O O Hf Hf Hf O O O O O Mg Ba Ba Ba Mg Mg O Ba O O Mg", "tags": "0011100001111100010101111001100101010111011010111111001101100000000000111122222221121211112122221211111121212222222221211112222111221212111121111111111111111111", "positions_angstrom": [[10.264, 2.8, 5.578], [2.263, 7.018, 7.123], [9.266, 5.352, 12.825], [5.172, 5.365, 11.15], [3.939, 6.389, 10.905], [3.798, 2.827, 8.368], [10.419, 5.594, 7.618], [8.931, 3.667, 6.087], [3.517, 6.931, 6.12], [6.552, 10.181, 12.222], [4.611, 3.863, 10.767], [3.361, 3.371, 9.822], [10.435, 7.767, 12.883], [4.996, 0.288, 12.149], [2.628, 7.058, 8.703], [5.298, 7.05, 7.944], [6.586, 6.3, 8.536], [8.985, 3.752, 15.436], [7.691, 7.498, 8.601], [0.223, 8.679, 10.437], [1.378, 5.684, 6.94], [10.171, 4.199, 16.499], [3.471, 10.129, 12.246], [9.304, 2.451, 10.113], [2.778, 9.744, 10.766], [4.754, 1.205, 6.426], [3.985, 2.627, 6.763], [7.17, 1.265, 9.673], [10.581, 5.672, 17.024], [5.816, 10.239, 8.397], [1.142, 0.468, 6.209], [6.795, 9.428, 13.592], [9.658, 3.0, 8.648], [2.598, 0.918, 12.826], [2.437, 2.69, 6.215], [0.674, 2.628, 12.802], [10.167, 6.987, 8.395], [0.048, 7.352, 11.347], [2.466, 4.669, 9.54], [6.702, 9.384, 10.797], [7.506, 3.908, 5.301], [0.625, 0.627, 11.07], [7.096, 10.167, 9.408], [3.308, 9.922, 7.519], [8.943, 7.078, 14.874], [5.055, 7.336, 6.356], [1.259, 9.933, 10.2], [9.092, 7.943, 9.243], [6.38, 5.738, 10.046], [7.383, 3.416, 11.497], [8.632, 9.56, 9.108], [9.91, 6.478, 13.817], [1.452, 8.335, 6.615], [1.031, 9.946, 8.615], [2.578, 6.182, 10.052], [2.489, 2.34, 10.675], [5.306, 8.948, 6.133], [9.061, 7.03, 10.692], [5.972, 5.462, 12.521], [5.923, 6.235, 5.491], [10.247, 4.506, 8.801], [1.723, 9.815, 7.193], [6.281, 4.722, 6.062], [6.855, 5.044, 7.551], [4.933, 3.802, 6.134], [8.547, 2.899, 7.47], [9.44, 5.187, 6.397], [0.447, 2.175, 8.063], [0.943, 2.064, 6.494], [4.836, 10.209, 7.091], [1.538, 1.737, 11.855], [7.898, 2.058, 10.886], [4.199, 2.78, 15.834], [1.318, 8.428, 18.062], [1.084, 5.739, 23.3], [1.078, 8.181, 23.361], [9.833, 1.793, 22.938], [2.829, 5.788, 21.341], [4.579, 5.738, 23.298], [2.83, 0.541, 21.357], [2.829, 7.034, 22.93], [4.66, 3.578, 17.559], [6.391, 2.541, 17.816], [9.83, 8.513, 21.548], [6.045, 7.654, 18.592], [6.332, 1.793, 22.939], [2.767, -0.454, 17.656], [6.282, 1.024, 19.232], [3.664, 6.18, 14.949], [2.668, 5.72, 19.28], [6.327, 5.792, 21.34], [4.25, 2.026, 18.927], [1.083, 4.375, 21.823], [2.83, 3.259, 21.541], [8.081, 8.181, 23.363], [1.081, 2.937, 23.357], [8.045, 9.777, 19.726], [9.83, 7.037, 22.931], [8.259, 1.575, 18.912], [4.564, -0.481, 19.718], [8.393, 6.712, 18.58], [4.608, 4.816, 19.599], [6.019, 5.084, 17.3], [9.86, 5.351, 19.115], [4.58, 9.627, 21.839], [1.735, 7.76, 16.145], [9.833, 5.789, 21.344], [2.038, 5.719, 15.845], [8.082, 9.629, 21.841], [6.332, 3.263, 21.544], [8.082, 0.495, 23.316], [2.831, 1.79, 22.939], [1.08, 9.627, 21.84], [9.834, 3.259, 21.539], [8.084, 4.375, 21.82], [1.084, 0.494, 23.316], [4.579, 8.179, 23.359], [9.957, 0.523, 18.91], [4.582, 0.493, 23.314], [7.59, 8.778, 16.216], [3.236, 7.524, 18.542], [2.92, 4.821, 17.487], [1.115, 1.668, 18.718], [6.332, 8.517, 21.551], [8.084, 2.938, 23.354], [6.331, 0.545, 21.357], [6.33, 7.035, 22.93], [3.325, 8.941, 13.24], [7.901, 8.582, 18.122], [1.155, 9.772, 19.717], [4.58, 4.375, 21.822], [2.83, 8.514, 21.548], [8.031, 4.554, 19.76], [9.832, 0.54, 21.358], [0.869, 6.879, 19.178], [8.079, 5.74, 23.294], [7.222, 1.337, 15.346], [2.732, 0.766, 19.324], [1.126, 4.463, 19.738], [4.744, 8.885, 15.953], [4.58, 2.936, 23.355], [8.177, 2.237, 16.86], [4.584, 8.919, 17.953], [6.516, 5.745, 19.122], [9.933, 9.16, 17.843], [1.009, 3.673, 15.727], [9.548, 3.632, 17.872], [9.741, 0.997, 16.827], [1.295, 6.416, 11.009], [6.292, 10.094, 15.603], [6.379, 6.701, 15.106], [9.326, 9.665, 14.796], [2.082, 1.414, 15.749], [-0.177, 3.912, 13.828], [3.319, 8.103, 14.909], [6.225, -0.242, 17.736], [5.822, 2.798, 13.702], [7.657, 0.95, 12.126], [0.754, 5.689, 14.236], [7.832, 5.313, 11.574]]}, "run_times": ["melt and quench of 2 cells with the learned potential PET-MAD, 64 runs (160 atoms): 2,010 to 4,848 s each on 4 vCPUs (AMD EPYC, Intel Xeon).", "r²SCAN relaxation, 128 runs (160 atoms): 110 to 1,041 s each on 16 vCPUs (AMD EPYC, Intel Xeon).", "HSE06 single point, 4 runs (160 atoms): 398 to 559 s each on 16 vCPUs (AMD EPYC)."]}